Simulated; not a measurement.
{"formula": "BaCoRuGe2", "space_group": "I-4m2", "property": "plasma frequency and Fermi velocity", "method": {"name": "r²SCAN", "program": "The DFT code and BoltzTraP2 26.3.1", "known_error": "In our tests on 28 metals, its plasma frequencies missed the measured ones by 13% in the median and were mostly too high, most of all in the magnets Fe and FeSn, at 1.7 and 2.6 times the measured."}, "notes": ["BoltzTraP2 interpolated the bands from 314 irreducible k-points. The sums over the Fermi surface are at 300 K, without spin–orbit coupling, averaged over magnetic domains. The plasma frequency is Drude's, unscreened. All electrons are taken to have one mean free path λ, which isn't calculated. Correlations that make electrons heavier are left out.", "These are the figures of the magnetic order that is given, and can change much with that order.", "The remaining notes are on the crystal's structure and ground state.", "r²SCAN puts the magnetic metals Cr, Fe and Co too low in energy beside many of their compounds, so one that has been made can seem unstable, most of all where that element is among its competing phases."], "caution": "The crystal's structure or ground state is in some doubt; see the notes after the results.", "values": {"plasma_frequency_eV": 2.79, "rms_fermi_velocity_1e5_m_per_s": 3.64, "resistivity_times_mean_free_path_1e-16_ohm_m2": 24.1, "lowest_plasma_frequency_eV": 2.33, "highest_plasma_frequency_eV": 3.54, "resistivity_times_mean_free_path_along_best_axis_1e-16_ohm_m2": 15.4, "resistivity_times_mean_free_path_along_worst_axis_1e-16_ohm_m2": 33.5}, "structure": {"cell": {"a": 4.185, "c": 11.68}, "sites": [["Ba", "2a", 0, 0, 0], ["Co", "2c", 0, 0.5, 0.25], ["Ru", "2d", 0, 0.5, 0.75], ["Ge", "4e", 0, 0, 0.346]], "relaxed_in": "r²SCAN", "starting_structure": "a calculated one from the Alexandria database"}, "ground_state": {"method": "r²SCAN", "program": "dft", "energy_above_hull_meV_per_atom": 53, "magnetic_order": "antiferromagnetic", "kind_of_order_is_decided_in_this_method": false}, "notes_on_the_results": {"notes": ["The plasma frequency is 2.33 eV in the ab plane and 3.54 along c, with a root mean square of 2.79. On their own k-mesh, these sums have 0.46 states per eV and atom at the Fermi level.", "The resistivity times λ is 33.5 × 10⁻¹⁶ Ω m² in the ab plane and 15.4 along c, with a harmonic mean of 24.1.", "The remaining notes are on the crystal's structure and ground state.", "The magnetic order is undecided, since the lowest states are too close to rank with confidence. Only some starts reach its moments, and DFT often gives such a metal moments that the real one lacks, so this one's may not be real."]}, "run_times": {"this_property": ["r²SCAN single point with band energies, 3 runs (10 atoms, 576 k-points, spin-polarised): from 48 s (bands at 111 k-points) to 93 s (bands at 314 k-points) on 16 vCPUs (AMD EPYC), summing to 3.7 min.", "BoltzTraP2, band interpolation and Boltzmann transport, 2 runs (10 atoms, 10 bands): 4 s (314 irreducible k-points) and 5 s (111 irreducible k-points) on 4 vCPUs (AMD EPYC).", "Together these used 60 vCPU-minutes."]}}